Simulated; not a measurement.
{"formula": "CdGaPS", "space_group": "R3m", "property": "point defect", "of": {"defect": "In on Cd's site"}, "method": {"name": "r²SCAN supercell at one k-point, searched from several starting structures in PBEsol, corrected for its size, and set against HSE06's band edges", "program": "VASP 6.6.1, with our DFT code for the band edges and the permittivity, and pydefect 0.10.1 for the correction"}, "notes": ["Charges from +1 to −1 were calculated, in a supercell of 48 atoms whose images lie 10.6 Å apart. There, at one mean-value k-point, away from Γ, VASP relaxed twelve defect structures with PBEsol, and then, with r²SCAN, the best at each charge that the defect held. A relaxation stops, often at its first step in the second functional, once it is predicted to gain under 4 meV more in the first or 8 meV in the second, and that gain is counted. One that runs out of steps may have up to 50 meV left. The size correction (after Kumagai and Oba) uses a static permittivity of 10.5 to 10.6 by axis.", "Only the nearest neighbours are listed, so longer bonds may be left out.", "The remaining notes are on the crystal's structure and ground state.", "The gap in r²SCAN is typically 20 to 30% too narrow, by our tests."], "caution": "Some of these results are doubtful; see the notes after them.", "structure": {"cell": {"a": 3.949, "c": 19.997}, "sites": [["Cd", "3a", 0, 0, 0], ["Ga", "3a", 0, 0, 0.4949], ["P", "3a", 0, 0, 0.1261], ["S", "3a", 0, 0, 0.6112]], "relaxed_in": "r²SCAN", "starting_structure": "a calculated one, made by putting other elements into a structure from the Materials Project or the Crystallography Open Database and relaxing it with the learned potential PET-OMat"}, "values": {"host_band_gap_eV": 2.13, "stable_charges": [1, 0], "transition_levels": [{"charges": "+1/0", "above_valence_band_eV": 2.11, "below_conduction_band_eV": 0.02, "kind": "shallow donor"}], "formation_energy_with_fermi_level_at_valence_band_top_eV": {"+1": -1.22, "0": 0.89, "-1": 3.46}, "formation_energy_with_fermi_level_in_mid_gap_eV": -0.16, "growth_for_these_energies": {"favours_the_defect": "most", "chemical_potentials_from_elements_at_0_K_eV": {"In": 0.0, "Cd": -0.21}, "in_equilibrium_with": ["the phases into which the crystal would decompose, in its place", "solid CdS from the Materials Project", "solid InS from the Materials Project"]}}, "ground_state": {"method": "r²SCAN", "program": "our DFT code", "energy_above_hull_meV_per_atom": 39, "magnetic_order": "none"}, "notes_on_the_results": {"notes": ["Aligned by the mean electrostatic potential, HSE06's valence-band top lies 0.29 eV below r²SCAN's, and its conduction-band bottom 0.17 eV above r²SCAN's, whose gap is 1.67 eV with the supercell's settings. Unless it is said below, a deep level stays put while those edges move, so its depth changes by that edge's shift.", "The level (+1/0) is shallow: no deeper state of its electron was found by a search that began in PBEsol, and a hydrogen-like model with a calculated band mass of 0.14 free-electron masses binds it by roughly 0.017 eV. No negative state was found to be stable in the gap (though the crossing (+1/−1) lies only 0.21 eV inside the conduction band).", "At a charge of +1, it has 3 S at 2.47 Å and 1 P at 2.53 Å, where Cd had 1 P at 2.52 Å and 3 S at 2.54 Å.", "At a charge of −1 it or the atoms near it can rearrange, but the best such structure that was found misses being stable by 0.44 eV where it comes nearest: it has 3 S at 2.64 to 3.02 Å, 1 P at 2.68 Å and 2 Cd at 3.02 to 3.17 Å, where Cd had 1 P at 2.52 Å and 3 S at 2.54 Å, and lies 0.9 Å off the site.", "These energies put the crystal 39 meV per atom above its competing phases of other formulas, so it is taken as level with them, which narrows the chemical potentials' range or fixes them.", "With the Fermi level less than 1.22 eV above the valence-band top its energy is below zero, so it would form until it had pushed the Fermi level back."], "on_the_method": {"known_error": "Twenty donors' levels were 0.15 eV from measured ones on average, but the seven deeper than 0.1 eV were 0.4 off and the worst 1.4; formation energies were 0.5 eV off for Schottky and Frenkel pairs, nearly all in halides, and a like calculation of neutral oxygen vacancies was 0.8 eV off."}}, "run_times": {"this_property": ["Our DFT code, r²SCAN single point (4 atoms, 108 k-points): 5 s on 4 vCPUs (AMD EPYC).", "Our DFT code, HSE06 single point (4 atoms, 108 k-points): 11 s on 16 vCPUs (AMD EPYC).", "Our DFT code, r²SCAN single point with band energies (4 atoms, 256 k-points, bands at 4 k-points): 8 s on 4 vCPUs (AMD EPYC).", "Our DFT code, r²SCAN DFPT Γ-point phonons, permittivity and Born charges with their ground state (4 atoms, 196 k-points, 784-point k-mesh for the density and further k-points of its own for the field's response): 95 s on 4 vCPUs (AMD EPYC).", "pydefect, finite-size charge corrections, 16 runs: 2 to 4 s each on 4 vCPUs, summing to 45 s.", "Its runs, timed or not, include those on the perfect crystal, and any on an element, but not those behind its hull of competing phases."]}}